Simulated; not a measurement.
{"formula": "Tl2PbPaBr8", "space_group": "P2/m", "property": "electric field gradients and quadrupole couplings", "method": {"name": "r²SCAN+rVV10", "program": "dft", "known_error": "In our tests on 74 crystals, none a known magnet or with a U, 83 quadrupole couplings lay typically 10% from the measured ones, but small ones can be far off, and in four salts with nearly degenerate d orbitals Fe's Mössbauer splittings were mostly 1.6 to 3 times too large."}, "notes": ["The gradients are for atoms at rest. Vzz is the tensor's principal value of largest size. A coupling is the size of eQVzz/h, for the isotope's tabulated quadrupole moment Q (Stone, IAEA, INDC(NDS)-0833, 2021). A site's number counts its element's sites in the structure's order.", "Spin–orbit coupling is left out, which can move the gradients at and beside Tl, Pb and Pa. In our tests it moved some heavy elements' by next to nothing, and Bi's in Bi₂Se₃ by over half.", "We haven't compared a gradient at Tl and Pb with measurement, so the known error doesn't cover it.", "The gradients are those of the magnetic state, whose order, uneven filling of the orbitals or slight distortion can give a site a gradient or an asymmetry that the structure's symmetry forbids. Where it makes a site's atoms differ, the largest is given. An NQR line leaves out the hyperfine field of that order, which would split it.", "The remaining notes are on the crystal's structure and ground state.", "Few compounds of Pa have been made, so a missing competing phase is likelier than usual.", "A partly filled 5f shell has several states in r²SCAN, and a calculation can end in one that is up to 0.1 eV per atom above the lowest, with another gap and another ranking of the magnetic orders.", "r²SCAN puts the filled 5f levels of protactinium too high and the empty ones too low, so the real gap may be much wider than r²SCAN's, as it was by 1.5 to 2 eV in our tests of three dioxides.", "With spin–orbit coupling a gap in r²SCAN+rVV10 is usually too narrow, so it needn't be nearer the real one than the gap without.", "r²SCAN+rVV10 can choose the wrong magnetic order, or give one to a crystal that really has none."], "caution": "Some of these results are doubtful; see the notes after them.", "values": {"sites": {"Tl": {"Vzz_1e21_V_per_m2": 10.5, "asymmetry": 0.24}, "Pb": {"Vzz_1e21_V_per_m2": -24.4, "asymmetry": 0.37}, "Pa": {"Vzz_1e21_V_per_m2": null}, "Br1": {"Vzz_1e21_V_per_m2": 16.9, "asymmetry": 0.45, "Vzz_axis": "towards a neighbouring Pb", "isotope": "79Br", "quadrupole_coupling_size_MHz": 126, "highest_NQR_line_MHz": 65.0}, "Br2": {"Vzz_1e21_V_per_m2": 8.76, "asymmetry": 0.31, "Vzz_axis": "towards a neighbouring Pa", "isotope": "79Br", "quadrupole_coupling_size_MHz": 65.4, "highest_NQR_line_MHz": 33.2}, "Br3": {"Vzz_1e21_V_per_m2": -13.0, "asymmetry": 0.28, "Vzz_axis": "at 82° to its shortest bond (to Pa)", "isotope": "79Br", "quadrupole_coupling_size_MHz": 96.9, "highest_NQR_line_MHz": 49.1}}}, "structure": {"cell": {"a": 6.636, "b": 8.864, "c": 7.791, "beta": 89.76}, "sites": [["Tl", "2i", 0, 0.2454, 0], ["Pb", "1g", 0.5, 0, 0.5], ["Pa", "1h", 0.5, 0.5, 0.5], ["Br", "2m", 0.2614, 0, 0.1811], ["Br", "2n", 0.2992, 0.5, 0.1906], ["Br", "4o", 0.2456, 0.2683, 0.6256]], "relaxed_in": "r²SCAN+rVV10", "starting_structure": "a calculated one from the Alexandria database"}, "ground_state": {"method": "r²SCAN+rVV10", "program": "dft", "energy_above_hull_meV_per_atom": 79, "magnetic_order": "ferromagnetic", "kind_of_order_is_decided_in_this_method": false}, "notes_on_the_results": {"notes": ["In 10²¹ V/m², Vzz comes out as −13.6 (asymmetry 0.95) at Pa. That isn't given as a value, since the f shell may be partly filled, and this calculation can't be relied on for which of its orbitals are filled.", "By Löwdin's projections, Br1's p orbital along the axis of Vzz holds 1.68 electrons, and the two across it 1.87 each on average; Br2's p orbital along the axis of Vzz holds 1.67 electrons, and the two across it 1.80 each on average; Br3's p orbital along the axis of Vzz holds 1.85 electrons, and the two across it 1.71 each on average. These counts move charge from anions to cations, so they compare only between sites with like neighbours, and to about 0.03 electron. In our tests an imbalance of under 0.2 electron followed the gradient poorly.", "Where the asymmetry is near 1, Vzz's sign and axis say little.", "The remaining notes are on the crystal's structure and ground state.", "The ground state's moments on protactinium are the spins alone, without the orbital moments that spin–orbit coupling brings. The real moments on protactinium, and their order, may be quite different, or they may vanish.", "The magnetic order is undecided, since the lowest states are too close to rank with confidence."]}, "run_times": {"this_property": ["r²SCAN+rVV10 single point with electric field gradients (12 atoms, 90 k-points, spin-polarised): 26 s on 16 vCPUs (Intel Xeon).", "r²SCAN+rVV10 single point (12 atoms, 90 k-points, spin-polarised): 33 s on 16 vCPUs (Intel Xeon).", "Together these used 16 vCPU-minutes."]}}